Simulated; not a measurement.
{"formula": "Zr3Co8Ga", "space_group": "R3m", "property": "magnetocrystalline anisotropy and orbital moments", "method": {"name": "r²SCAN with spin–orbit coupling, in the projected form, by second variation, summed by tetrahedra, without the spins' canting", "program": "dft", "known_error": "On 20 ferromagnetic metals in our tests, given their measured structures and orders, it had the measured easy direction for 16 and the anisotropy constant within a factor of two for 10, but another order can reverse its sign. r²SCAN has no unique form for spins that can tilt. On 60 random magnets with small cells, in the DFT code but with smearing, older PAW data and coarser k-meshes, the spin–orbit part in its multicollinear form, which we trust less, differed from the projected form's by a median of 21%, and had the other sign for 6."}, "notes": ["The anisotropy field is 2K/M, the magnetic hardness is √(K/μ₀M²), and the bound on the energy product is for a coercivity as large as that field.", "The anisotropy is for 0 K, and includes the dipolar energy. We haven't tested the orbital moments against measurements.", "An element's sites are numbered as they come in the structure.", "The remaining notes are on the crystal's structure and ground state.", "r²SCAN puts the magnetic metals Cr, Fe and Co too low in energy beside many of their compounds, so one that has been made can seem unstable, most of all where that element is among its competing phases.", "r²SCAN can give a metal moments that are too large, or that the real one lacks, and can choose the wrong order."], "values": {"anisotropy_constant_MJ_per_m3": 0.13, "anisotropy_energy_meV_per_magnetic_atom": 0.016, "easy_axis": "c", "direction_is_clear_of_the_k_point_error": true, "anisotropy_field_T": 0.49, "magnetic_hardness_parameter": 0.61, "bound_on_the_energy_product_kJ_per_m3": 85, "spin_magnetisation_T": 0.65, "orbital_moments_μB": {"spins along c": {"Zr1": -0.016, "Zr2": -0.016, "Zr3": -0.025, "Co1": 0.081, "Co2": 0.089, "Co3": 0.062, "Co4": 0.073}, "spins along a": {"Zr1": -0.017, "Zr2": -0.019, "Zr3": -0.022, "Co1": 0.069, "Co2": 0.066, "Co3": 0.074, "Co4": 0.075}}}, "structure": {"cell": {"a": 4.856, "c": 23.798}, "sites": [["Zr", "3a", 0, 0, 0], ["Zr", "3a", 0, 0, 0.1276], ["Zr", "3a", 0, 0, 0.5108], ["Co", "3a", 0, 0, 0.3172], ["Co", "3a", 0, 0, 0.8169], ["Co", "9b", 0.1665, 0.8335, 0.3998], ["Co", "9b", 0.1657, 0.8343, 0.9002], ["Ga", "3a", 0, 0, 0.6334]], "relaxed_in": "r²SCAN", "starting_structure": "a calculated one, made by putting other elements into a structure from the Materials Project or the Crystallography Open Database and relaxing it with the learned potential PET-OMat"}, "ground_state": {"method": "r²SCAN", "program": "dft", "energy_above_hull_meV_per_atom": 64, "magnetic_order": "ferromagnetic"}, "notes_on_the_results": {"notes": ["Spin–orbit coupling is added to the collinear state by second variation. In r²SCAN the spin moments within atomic spheres are Zr1 −0.31, Zr2 −0.35, Zr3 −0.36, Co1 1.51, Co2 1.38, Co3 1.40, Co4 1.49 μB. The magnetic atoms are taken to be those of Co1, Co2, Co3 and Co4.", "The easy axis is c. Spins at right angles to it, along a, cost 0.0160 meV per magnetic atom more, so K = 0.127 MJ/m³, to within about 0.049 from the k-points and how they are summed.", "In meV per magnetic atom, the energy along a less that along c is made of +0.0184 from spin–orbit coupling in second variation with smearing, −0.0023 from removing the smearing and −0.0001 from the dipolar fields between the atoms (without a sample's shape). Half the change in each element's spin–orbit energy is Zr +0.0045, Co +0.0149, Ga −0.0016. That splits what two elements cause together equally between them, and would add up to the first part if second order were exact.", "Orbital moments are means over a site's atoms, projected on orthogonalised (Löwdin) atomic orbitals, in second variation, and positive where parallel to the atom's spin.", "The dipolar part is summed over the spin density of the run without spin–orbit coupling. It leaves out each atom's field on itself, taking an atom to be all the points that lie nearest to it. With touching spheres as the atoms, it would be +0.0000 meV per magnetic atom, in place of −0.0001.", "In its projected form, r²SCAN sees the spin density only along the direction that is being tested, so a tilt of the spins away from that direction has no exchange field. Symmetry lets the spins cant when they lie along some of these directions. The projected form leaves out the energy of that canting, which can exceed the whole anisotropy, and reverse its sign.", "The finest k-mesh has 2,048 points. The directions' energies are summed on it by tetrahedra, which have no smearing but converge more slowly with the k-mesh. The density, the spin and orbital moments and the elements' shares have a Gaussian smearing of 0.1 eV. The PAW data and the cutoff, of 561 eV, are the defaults of the DFT code."]}, "run_times": {"this_property": ["r²SCAN single point (12 atoms, 256 k-points, spin-polarised): 57 s on 4 vCPUs (Intel Xeon).", "NumPy and SciPy, dipolar sum over the spin density: 8 s on 4 vCPUs (Intel Xeon).", "r²SCAN single point with force-theorem magnetic anisotropy, continued from the converged state (12 atoms, 256 k-points, 2,048-point k-mesh for the non-self-consistent bands, spin-polarised): 7.8 min on 4 vCPUs (Intel Xeon).", "Together these used 36 vCPU-minutes."]}}